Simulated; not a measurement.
{"formula": "Sr3Al2Ge4", "space_group": "C2/m", "property": "surface energy and work function", "of": {"face": "(0 0 1)", "termination": "Ge, with Al at 0.34 Å beneath it as cut"}, "method": {"name": "r²SCAN on a slab", "program": "dft", "known_error": "In our r²SCAN tests, work functions were 0.2 eV too low on average and up to 0.7 (37 faces of 16 crystals), and five elements' mean surface energies within 21% of measurement; compounds' are untested."}, "notes": ["The surface stress is rough: in our test on one face of a metal, it went from 0.8 to 1.9 N/m with the mesh and the thickness.", "The cut breaks 15.0 Sr–Ge (3.36 Å), 7.5 Al–Ge (2.66 Å), 7.5 Sr–Al (3.63 Å) and 3.8 Sr–Sr (3.45 Å) bonds per nm², for the two new faces together.", "The slab is bare and stoichiometric. A learned potential (PET-OMat) chose its cut and starting positions, from which r²SCAN relaxed it. A reconstruction may have been missed, and no other thickness was tried."], "caution": "The crystal's structure or ground state is in some doubt; see the notes after the results.", "structure": {"cell": {"a": 12.732, "b": 4.176, "c": 8.881, "beta": 110.5}, "sites": [["Sr", "2a", 0, 0, 0], ["Sr", "4i", 0.3951, 0, 0.3137], ["Al", "4i", 0.2946, 0, 0.6492], ["Ge", "4i", 0.1077, 0, 0.3912], ["Ge", "4i", 0.2882, 0, 0.9444]], "relaxed_in": "r²SCAN", "starting_structure": "a calculated one from the Materials Project", "slab": {"atoms": 18, "thickness_A": 16.6, "surface_cell": {"a": 4.18, "b": 6.7, "gamma": 108.2}}}, "values": {"surface_energy_J_per_m2": 0.68, "work_function_eV": 3.71, "tensile_surface_stress_averaged_over_directions_N_per_m": 0.8, "outer_atoms_move_out_from_slab_middle_A": {"Ge": 0.02}}, "ground_state": {"method": "r²SCAN", "program": "dft", "energy_above_hull_meV_per_atom": 0, "magnetic_order": "none"}, "notes_on_the_results": {"notes": ["The remaining notes are on the crystal's structure and ground state.", "The ground state's bands, in r²SCAN, touch or overlap only slightly, and that functional can close a real gap."]}, "run_times": {"this_property": ["The learned potential PET-OMat, first guess at the structure, which DFT may not use (9 atoms): 11 s on 4 vCPUs (AMD EPYC).", "The learned potential PET-OMat, screening and relaxations of candidate slabs, 3 runs (at most 128 atoms): from 32 s (1 face) to 3.3 min (15 faces) on 16 vCPUs (Intel Xeon), summing to 5.0 min.", "r²SCAN relaxation in a fixed cell, 6 runs (cell with vacuum): from 20 s (18 atoms, 81 k-points, 6 steps) to 2.9 min (54 atoms, 20 k-points, 7 steps) on 16 vCPUs (AMD EPYC), summing to 8.7 min.", "r²SCAN single point, 11 runs: from 19 s (9 atoms, 858 k-points) to 3.0 min (54 atoms, 42 k-points, cell with vacuum) on 16 vCPUs (AMD EPYC), summing to 13 min.", "r²SCAN single point with band energies, 2 runs (54 atoms, cell with vacuum): 2.3 min (49 k-points, bands at 20 k-points) and 4.8 min (42 k-points, bands at 17 k-points) on 16 vCPUs (AMD EPYC).", "Together these used 8.9 vCPU-hours.", "These runs were for 6 cuts of its faces together."]}}